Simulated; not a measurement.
{"property": "adsorption energy beyond DFT", "adsorbate": "NH2", "adsorbate_name": "amino radical", "adsorbate_formula": "H2N", "surface": "TiN(111), with a full layer of NH in the places of the next N", "series": ["Adsorption of NHx on TiN(111), with a full layer of NH in the places of the next N, changing the number of H", "Adsorption of the radicals CH3, NH2, OH and F on TiN(111), with a full layer of NH in the places of the next N, changing the element", "Adsorption of NH2 on NHx-ended nitrides, changing the nitride", "Adsorption of NH2 on TiN(111), changing how the surface is ended"], "definition": "The energy of the slab with one adsorbate, less those of the relaxed clean slab and the free adsorbate, so that a negative one means binding. It has no zero-point, thermal or spin–orbit term.", "slab": "The slab was cut from the bulk crystal, with 7 atomic layers, of which 4 are Ti. The lowest 3 are held at the bulk's places. A held layer of O covers its back. Its cell has 48 Ti, 48 N, 12 H and 12 O, and one adsorbate on one side, which is 1.08 per nm².", "structures": "A value beyond DFT is from single points on r²SCAN+rVV10's lattice and structures, and not at its own minimum. The structure with the adsorbate is the lowest found in which it stays whole, from poses that learned potentials proposed. Its N is bonded to 1 Ti of the surface. Within the slab 3 Ti–N bonds opened.", "methods": {"RPA": "Exact exchange and the RPA's correlation on PBEsol's orbitals, with PAW, cutoffs of 570 eV for the orbitals and 200 eV for the response, and the DFT code's own corrections for that cutoff and for the mesh. It takes the whole slab, without spin, in a cell 26 Å high, with a shifted 2×2 mesh, and the free adsorbate in a box, spin-polarised, with 1 unpaired electron. The slab has Fermi–Dirac smearing of 0.1 eV.", "the functionals": "Plane-wave PAW DFT, with a dipole correction and Gaussian smearing of 0.2 eV, extrapolated to none. r²SCAN+rVV10 relaxed the slabs at a cutoff of 570 eV with a shifted 2×2 mesh, and their energies are single points with a shifted 3×3 mesh. rev-vdW-DF2, vdW-DF2 and RPBE each relaxed the lowest structure and its references again, with no search of its own (so a looser form may be lower in it) and with the slab scaled to its own lattice, at 510 eV (570 for vdW-DF2). The free adsorbate is in a box, at Γ with 0.01 eV of smearing. The DFT code's cutoffs are the middle of a smooth edge, and its single points have its search for lower electronic states. The slab's runs have no spin, and that with the adsorbate was tested for a magnetic state."}, "known_errors": {"beyond DFT": "This sort of face and adsorbate is unchecked against measurements. In tests of convergence alone, a finer mesh or a higher response cutoff moved the RPA by 0.01 eV (1%) on average.", "the functionals": "This sort of face wasn't checked against measurements. On others r²SCAN+rVV10 mostly bound small adsorbates too strongly, with mean errors of 23% for atoms, radicals and CO on bare metals, 31% for other molecules there and 41% on bare conducting compounds. Against the RPA on its own structures, on Cu, Ru, Mo and TiN, r²SCAN+rVV10 bound molecules more strongly by 0.42 eV on average (44%, in 38 cases), and atoms and radicals by 0.45 eV (12%, in 17). rev-vdW-DF2 did so by 21% and 13%. In 70 random cases, two searches that were at least as thorough as this one differed by over 0.05 eV in five (by up to 1.2 eV, or about 50%), and in a sixth only one of them found a minimum with the molecule whole. So a lower structure is missed in a few per cent or more. In 25 cases, 1.3 to 2 times the area moved the energy by 0.02 eV on average (1%), and 0.19 at most. On ten metallic faces two more held layers moved CO's and O's energies by 0.06 eV on average (2%), and by 0.13 at most."}, "notes": ["The full, ordered layer is an idealised ending.", "In r²SCAN+rVV10 the search also met a lower product of a reaction, so the whole adsorbate is at best metastable."], "adsorption_energy_eV": {"RPA": -1.4, "r²SCAN+rVV10": -1.74, "rev-vdW-DF2": -1.71, "vdW-DF2": -2.22, "RPBE": -1.64}, "agreement": "All the methods agree on the sign.", "structure": {"about": "In Å, from the slab's nearest atom, with z along the outward normal.", "cell_ang": [[10.347, 0.0, 0.0], [-5.174, 8.961, 0.0], [0.0, 0.0, 27.0]], "adsorbate": ["N 0.02 0.03 1.91", "H 0.71 -0.42 2.50", "H -0.70 0.43 2.50"], "nearest_atoms_of_the_slab": ["Ti 0.00 0.00 0.00", "H -1.22 2.11 0.26", "H 2.44 0.00 0.26", "H -1.23 -2.13 0.25", "N -0.93 1.57 -0.55", "N 1.83 -0.02 -0.55", "N -0.92 -1.60 -0.56", "H 1.71 -3.02 0.29", "H -3.46 -0.03 0.29", "H 1.70 2.94 0.29", "N 0.87 1.50 -3.04", "N -1.77 -0.02 -3.04", "N 0.87 -1.54 -3.04"]}, "run_times": ["the RPA on PBEsol's orbitals, in the DFT code, 2 runs (120 to 123 atoms): 188 to 192 s each on one H200.", "the RPA on PBEsol's orbitals, for the free adsorbate, in the DFT code (3 atoms): 16 s on one H100."]}